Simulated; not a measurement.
{"formula": "C17H15ClO2S", "space_group": "P-1", "property": "Bader charges", "method": {"name": "r²SCAN+rVV10, with Bader's analysis of the density", "program": "our DFT code", "known_error": "In our tests on over 100 crystals, our DFT code's and VASP's mean charges of an element differed by 0.01 e in the median, and by about 0.3 e at most, in perchlorates, where our DFT code's match a calculation with all the electrons."}, "notes": ["Sites are numbered by element in the order of the structure's list, and are given only where an element's atoms differ by 0.05 e or more.", "A Bader charge is not an oxidation state: in a salt it's usually smaller, and in an alloy it also counts how the atoms share the space.", "Our own script averages the atoms' charges, and gives any maximum of the density on a bond between two like atoms of a non-metal or metalloid to those atoms.", "The remaining notes are on the crystal's structure and ground state.", "In a crystal of molecules, the gap in r²SCAN+rVV10 was typically 35 to 45% narrower than by G₀W₀ in our tests."], "structure": {"cell": {"a": 5.973, "b": 9.916, "c": 12.549, "alpha": 83.95, "beta": 80.02, "gamma": 84.72}, "sites": [["C", "2i", -0.0094, 0.2756, 0.495], ["C", "2i", 0.0026, 0.0591, 0.2819], ["C", "2i", 0.0412, 0.817, 0.5752], ["C", "2i", 0.038, 0.6468, 0.0718], ["C", "2i", 0.0489, 0.1317, 0.0696], ["C", "2i", 0.1013, 0.1632, 0.3263], ["C", "2i", 0.1707, 0.7059, 0.4014], ["C", "2i", 0.1749, 0.815, 0.9303], ["C", "2i", 0.1857, 0.977, 0.6458], ["C", "2i", 0.1842, 0.2968, 0.925], ["C", "2i", 0.1836, 0.3485, 0.4612], ["C", "2i", 0.2189, 0.7019, 1.0005], ["C", "2i", 0.2281, 0.1845, 0.9968], ["C", "2i", 0.2923, 0.2376, 0.2952], ["C", "2i", 0.3349, 0.3304, 0.3638], ["C", "2i", 0.3555, 0.0752, 0.646], ["C", "2i", 0.4601, 0.5884, 0.6685], ["H", "2i", 0.1141, 0.6315, 0.3558], ["H", "2i", 0.1882, 0.8017, 0.3501], ["H", "2i", 0.2181, 0.4217, 0.5138], ["H", "2i", 0.3138, 0.8629, 0.8765], ["H", "2i", 0.3217, 0.3394, 0.867], ["H", "2i", 0.2978, 0.142, 0.7106], ["H", "2i", 0.3418, 0.6711, 0.4177], ["H", "2i", 0.322, 0.6442, 0.7186], ["H", "2i", 0.3913, 0.6571, 1.0006], ["H", "2i", 0.3992, 0.1365, 0.9938], ["H", "2i", 0.3854, 0.135, 0.5675], ["H", "2i", 0.4058, 0.2236, 0.2194], ["H", "2i", 0.3954, 0.5623, 0.5977], ["H", "2i", 0.5178, 0.0227, 0.6607], ["H", "2i", 0.5016, 0.4932, 0.716], ["O", "2i", 0.2162, 0.9017, 0.5585], ["O", "2i", 0.3582, 0.9615, 0.1502], ["S", "2i", 0.1045, 0.984, 0.1604], ["Cl", "2i", 0.0949, 0.5054, 0.1599]], "relaxed_in": "r²SCAN+rVV10", "starting_structure": "a measured one from the Crystallography Open Database"}, "values": {"mean_charges_e": {"C": 0.03, "H": 0.05, "O": -1.24, "S": 1.41, "Cl": -0.25}, "charges_of_unlike_sites_e": {"C1": 0.04, "C2": -0.19, "C3": 0.41, "C4": 0.04, "C5": -0.2, "C6": -0.01, "C7": -0.01, "C8": -0.02, "C9": 0.47, "C10": 0.02, "C11": -0.04, "C12": 0.02, "C13": 0.0, "C14": -0.01, "C15": 0.0, "C16": 0.0, "C17": -0.01, "H1": 0.04, "H2": 0.04, "H3": 0.03, "H4": 0.08, "H5": 0.07, "H6": 0.05, "H7": 0.02, "H8": 0.03, "H9": 0.08, "H10": 0.13, "H11": 0.07, "H12": 0.05, "H13": 0.01, "H14": 0.08, "H15": 0.02, "O1": -1.15, "O2": -1.33}, "mean_basin_volumes_Å3": {"C": 10.2, "H": 6.7, "O": 16.5, "S": 15.5, "Cl": 31.3}}, "ground_state": {"method": "r²SCAN+rVV10", "program": "our DFT code", "energy_above_hull_meV_per_atom": 207, "magnetic_order": "none"}, "notes_on_the_results": {"notes": ["The basins leave out 3% of the cell, where the density is under 0.001 electrons per bohr³."]}, "run_times": {"this_property": ["Our DFT code, r²SCAN+rVV10 single point with Bader charges (72 atoms, 63 k-points): 36 s on 16 vCPUs (AMD EPYC)."]}}